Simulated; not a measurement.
{"material": "amorphous Hf₉₀Zr₁₀ oxide", "family": "amorphous high-κ oxides", "design": {"base": "Hf", "second": "Zr", "second_percent": 10, "third": null, "third_percent": 0, "fourth": null, "fourth_percent": 0, "nitrogen": 0}, "nominal_atomic_percent": {"Hf": 30.0, "O": 66.67, "Zr": 3.33}, "method": "One cell of this glass, which learned potentials quenched from the melt and DFT then relaxed. One cell's values scatter about the glass's. Springs kept the hot anions from pairing. So fast a quench leaves more disorder than a real glass has, and the composition may really crystallise or unmix. VASP then calculated the cells in r²SCAN+rVV10 at one k-point, without spin. A learned potential proposes how the ions follow a strain or a field, and directions in which it slides are pinned. That can leave one cell's modulus a fifth too high. The moduli are Voigt's averages, an upper bound. Neighbours are counted within 1.32 times the cation's usual distance to its three nearest anions, and their means are over the cations. The mean bond length averages each kind of bond's median. The formation energy is from the elements' crystals and molecules, with no correction. The electrons' responses are plain r²SCAN's. The spectrum is of independent electrons on a finer mesh, with the empty bands raised by HSE06's shift. Tauc's line is fitted where α is 30,000 to 200,000 per cm, and no gap is given where it ends well below the cells' lowest transitions. The index is at 633 nm, from ε∞ in a finite field, with that spectrum's dispersion.", "check_against_measurements": {"summary": "Against measurements on dense films and bulk glasses of oxides and oxynitrides, this method's mean error, and its root-mean-square error in a change, were: density 1% low and 5% (45 cases); Young's modulus 18% low and 21% (29 cases); index 1% high and 3% (34 cases); dielectric constant κ 3% low and 37% (76 cases); Tauc gap 13% low and 23% (31 cases, and 1 with no value). Over amorphous materials of all sorts, they were 1% high and 2% for 50 bond lengths, and 1% high and 13% for 53 coordination numbers. No formation energy or thermal conductivity was compared.", "properties": {"density": {"bar": "met", "least_change_taken_as_resolved": "12%"}, "Young's modulus": {"bar": "missed, with an error in a change of 21% (23% among films), against a bar of 11% and 64% for predicting no change", "least_change_taken_as_resolved": "26%"}, "refractive index": {"bar": "missed, with an error in a change of 4.1% among films, against a bar of 3.5% and 19% for predicting no change", "least_change_taken_as_resolved": "7%"}, "dielectric constant κ": {"bar": "missed, with an error in a change of 37% (45% among films), against a bar of 15% and 90% for predicting no change", "least_change_taken_as_resolved": "57%"}, "Tauc gap": {"bar": "missed, with an error in a change of 23%, against a bar of 9% and 39% for predicting no change", "least_change_taken_as_resolved": "26%"}, "mean bond length": {"bar": "missed, with an error in a change of 2.7% among films, against a bar of 2% and 22% for predicting no change", "least_change_taken_as_resolved": "4%"}, "mean coordination number": {"bar": "missed, with an error in a change of 13% (15% among films), against a bar of 10% and 69% for predicting no change", "least_change_taken_as_resolved": "17%"}}}, "atoms_in_the_cell": {"Hf": 30, "O": 66, "Zr": 3}, "density_g_per_cm3": 9.232, "youngs_modulus_gpa": 156.448, "mean_coordination": 6.424, "mean_bond_length_angstrom": 2.112, "formation_energy_ev_per_atom": -3.723, "static_dielectric_constant": 22.93, "refractive_index": 2.12, "tauc_gap_ev": 5.258, "bulk_modulus_gpa": 148.413, "shear_modulus_gpa": 59.068, "electronic_dielectric_constant": 4.36, "hse06_gap_between_levels_at_gamma_ev": 5.219, "failures": [], "structure_from_the_learned_potential": {"cubic_cell_side_angstrom": 10.658, "positions_angstrom": {"Hf": [[4.231, 2.77, 2.508], [4.406, 9.011, 10.271], [9.096, 2.591, 9.114], [5.751, 5.844, 3.851], [4.909, 6.632, 7.95], [1.839, 5.417, 3.09], [2.502, 1.098, 5.478], [3.228, 3.455, 8.529], [10.421, 9.874, 3.258], [7.245, 4.452, 1.255], [10.011, 2.846, 3.611], [1.258, 3.273, 0.668], [5.929, 2.99, 5.979], [3.493, 10.215, 2.553], [1.245, 7.949, 1.006], [7.286, 1.401, 3.298], [0.405, 3.268, 6.464], [2.948, 5.426, 5.864], [8.257, 5.056, 6.696], [1.976, 8.677, 5.042], [6.101, 1.558, 10.511], [1.528, 0.401, 10.444], [9.474, 8.129, 6.492], [7.786, 7.198, 9.411], [3.895, 5.769, 0.356], [9.304, 10.023, 9.936], [0.298, 5.443, 9.063], [4.654, 0.167, 7.778], [8.187, 0.538, 6.878], [9.215, 6.866, 3.653]], "O": [[5.429, 5.53, 1.727], [10.317, 3.937, 10.261], [4.794, 2.05, 8.846], [3.311, 1.351, 3.638], [2.135, 4.787, 10.073], [5.664, 10.409, 9.62], [1.617, 4.671, 7.558], [6.712, 4.777, 5.322], [0.22, 7.004, 10.258], [2.169, 2.223, 9.793], [3.918, 4.785, 3.982], [0.835, 2.171, 4.801], [2.391, 6.83, 4.466], [6.072, 7.731, 3.35], [7.945, 8.736, 0.157], [7.579, 3.015, 10.353], [10.54, 8.264, 4.539], [0.848, 8.22, 6.814], [6.505, 10.227, 3.716], [1.377, 4.581, 4.966], [2.908, 7.522, 9.975], [7.739, 5.658, 2.948], [4.416, 1.07, 1.353], [10.245, 1.234, 10.176], [1.709, 9.063, 2.898], [7.166, 0.499, 1.366], [7.979, 0.798, 9.044], [2.143, 2.27, 7.083], [2.851, 10.002, 6.645], [2.629, 9.587, 0.748], [4.467, 5.029, 9.201], [4.515, 8.639, 8.082], [2.728, 6.707, 1.726], [5.778, 2.743, 3.781], [9.332, 0.926, 3.364], [4.314, 4.205, 6.791], [2.936, 6.852, 7.294], [8.247, 3.078, 2.468], [9.838, 1.722, 7.336], [0.417, 4.021, 2.406], [4.953, 9.1, 1.538], [8.673, 8.992, 8.282], [9.345, 6.553, 8.091], [5.588, 7.257, 9.967], [2.919, 4.115, 1.664], [7.407, 1.608, 5.353], [0.231, 6.652, 2.471], [9.522, 6.179, 5.535], [5.014, 6.864, 5.692], [10.561, 9.649, 1.108], [7.719, 7.861, 5.376], [1.127, 10.476, 4.744], [9.377, 3.677, 5.26], [7.332, 3.248, 7.411], [1.439, 1.464, 1.538], [3.903, 9.346, 4.35], [5.586, 3.18, 1.034], [6.875, 6.27, 7.776], [9.751, 4.167, 7.861], [4.522, 1.464, 6.176], [9.236, 10.028, 5.832], [3.09, 10.366, 9.158], [8.037, 5.746, 10.644], [6.308, 10.136, 6.744], [8.749, 8.666, 2.838], [0.605, 9.585, 9.27]], "Zr": [[2.209, 8.65, 8.199], [5.922, 8.764, 5.164], [6.947, 9.124, 1.992]]}}, "structure_relaxed_by_dft": {"cubic_cell_side_angstrom": 10.633, "positions_angstrom": {"Hf": [[4.215, 2.78, 2.506], [4.4, 8.988, 10.255], [9.061, 2.603, 9.084], [5.737, 5.819, 3.844], [4.895, 6.606, 7.938], [1.834, 5.41, 3.067], [2.506, 1.083, 5.465], [3.226, 3.44, 8.504], [10.388, 9.853, 3.286], [7.226, 4.437, 1.253], [9.998, 2.846, 3.599], [1.236, 3.271, 0.655], [5.927, 2.973, 5.972], [3.474, 10.196, 2.542], [1.221, 7.936, 1.014], [7.276, 1.401, 3.304], [0.406, 3.246, 6.444], [2.938, 5.407, 5.842], [8.239, 5.043, 6.677], [1.975, 8.64, 5.044], [6.087, 1.55, 10.485], [1.534, 0.408, 10.427], [9.465, 8.103, 6.47], [7.767, 7.194, 9.387], [3.869, 5.749, 0.364], [9.287, 10.021, 9.93], [0.298, 5.436, 9.031], [4.643, 0.149, 7.76], [8.181, 0.498, 6.873], [9.18, 6.854, 3.655]], "O": [[5.412, 5.511, 1.728], [10.274, 3.942, 10.231], [4.789, 2.043, 8.813], [3.311, 1.354, 3.628], [2.108, 4.789, 10.045], [5.656, 10.377, 9.599], [1.62, 4.658, 7.528], [6.698, 4.758, 5.316], [0.212, 7.014, 10.203], [2.173, 2.225, 9.77], [3.901, 4.749, 3.955], [0.848, 2.159, 4.78], [2.398, 6.808, 4.443], [6.05, 7.706, 3.33], [7.932, 8.72, 0.154], [7.561, 3.011, 10.344], [10.528, 8.218, 4.539], [0.839, 8.211, 6.815], [6.481, 10.204, 3.709], [1.361, 4.573, 4.938], [2.91, 7.494, 9.947], [7.716, 5.638, 2.945], [4.394, 1.067, 1.335], [10.228, 1.255, 10.161], [1.697, 9.047, 2.903], [7.155, 0.504, 1.368], [7.953, 0.803, 9.031], [2.146, 2.258, 7.068], [2.849, 9.975, 6.643], [2.618, 9.554, 0.75], [4.45, 5.008, 9.186], [4.5, 8.612, 8.071], [2.722, 6.707, 1.722], [5.763, 2.741, 3.782], [9.312, 0.933, 3.361], [4.312, 4.194, 6.77], [2.924, 6.843, 7.26], [8.226, 3.076, 2.472], [9.819, 1.704, 7.322], [0.409, 4.029, 2.388], [4.936, 9.085, 1.546], [8.675, 9.005, 8.247], [9.306, 6.539, 8.063], [5.585, 7.241, 9.937], [2.906, 4.113, 1.639], [7.391, 1.585, 5.36], [0.223, 6.651, 2.453], [9.511, 6.148, 5.524], [4.994, 6.84, 5.662], [10.533, 9.643, 1.117], [7.721, 7.826, 5.321], [1.124, 10.441, 4.752], [9.347, 3.654, 5.251], [7.329, 3.238, 7.414], [1.448, 1.466, 1.55], [3.89, 9.338, 4.351], [5.569, 3.169, 1.032], [6.852, 6.269, 7.743], [9.741, 4.162, 7.835], [4.518, 1.453, 6.16], [9.222, 9.996, 5.77], [3.09, 10.343, 9.15], [8.013, 5.739, 10.613], [6.299, 10.093, 6.735], [8.726, 8.654, 2.84], [0.606, 9.583, 9.259]], "Zr": [[2.199, 8.627, 8.201], [5.9, 8.737, 5.139], [6.931, 9.104, 1.985]]}}, "run_times": ["melt and quench on the learned potential PET-MAD-S 1.6 (with VASP's single points, to correct its pressure), 6 runs (99 to 102 atoms): 5,102 to 7,380 s each on 4 vCPUs (AMD EPYC).", "r²SCAN+rVV10 relaxation in VASP, 6 runs (99 to 102 atoms): 440 to 581 s each on 16 vCPUs (AMD EPYC).", "r²SCAN response to a field in VASP, 4 runs (99 to 102 atoms): 1,794 to 3,286 s each on 16 vCPUs (AMD EPYC).", "r²SCAN+rVV10 force constants in VASP, 4 runs (99 to 102 atoms): 627 to 1,056 s each on 16 vCPUs (AMD EPYC).", "r²SCAN+rVV10 elastic constants in VASP, 6 runs (99 to 102 atoms): 819 to 1,958 s each on 16 vCPUs (AMD EPYC, Intel Xeon).", "HSE06 levels in VASP, 4 runs (99 to 102 atoms): 276 to 359 s each on 16 vCPUs (AMD EPYC).", "r²SCAN optical spectrum in VASP, 4 runs (99 to 102 atoms): 542 to 834 s each on 16 vCPUs (AMD EPYC, Intel Xeon)."]}